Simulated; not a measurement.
{"formula": "Cd3O2S", "space_group": "Cc", "property": "Seebeck coefficient against doping and temperature", "of": {"carriers": "holes"}, "method": {"name": "Boltzmann equation at a constant relaxation time, on r²SCAN's bands with spin–orbit coupling", "program": "The DFT code and BoltzTraP2 26.3.1", "known_error": "In our tests on 18 doped crystals with gaps under 1 eV in r²SCAN, it missed 76 measured coefficients by 24 μV/K in the median, and nine in ten by under 100."}, "notes": ["BoltzTraP2 interpolated the bands from 220 k-points that symmetry leaves distinct, and misses further points near the edges by about 2 meV.", "The undoped values hang on the gap, and the coefficient above all on the assumption that electrons and holes have the same relaxation time. At 300 K they hold only for a perfect crystal, since a real one's defects can outnumber so few carriers.", "Each mass is that of one parabolic band with as many holes and the same conductivity or Seebeck coefficient. Those are of the holes alone, and count the undoped crystal's own among them.", "The values without an axis are for grains of all orientations side by side. In so low a symmetry the axes are the conductivity's principal ones, which are found anew at each doping and temperature.", "While one sign of carrier conducts, the coefficient depends on how the relaxation time changes with energy, and not on its length. The second set of values has scattering in proportion to the density of states, which in doped crystals missed measurements by more, nearly always falling short, and sometimes had the wrong sign.", "Doping only moves the Fermi level in the static crystal's bands, which is crude at 10²¹ per cm³. Phonon drag and polarons are left out, and whether the crystal can be so doped or so heated isn't calculated.", "The remaining notes are on the crystal's structure and ground state.", "The gap of an oxide of Zn, Cd, In or tetravalent Sn in r²SCAN is often half the real one."], "caution": "Some of these results are doubtful; see the notes after them.", "values": {"net_doping_per_cm3": [1e+18, 1e+19, 1e+20, 1e+21], "seebeck_coefficient_microvolt_per_K": {"300 K": [545, 351, 181, 93], "600 K": [-24, 475, 309, 154], "900 K": [-191, 32, 359, 193]}, "seebeck_coefficient_with_scattering_by_density_of_states_microvolt_per_K": {"300 K": [446, 255, 89, 23], "600 K": [-383, -236, 174, 66], "900 K": [-196, -270, -210, 90]}, "seebeck_coefficient_by_axis_microvolt_per_K": {"best conducting": {"300 K": [527, 332, 162, 78], "600 K": [114, 460, 285, 138], "900 K": [-158, 121, 343, 176]}, "second": {"300 K": [587, 391, 212, 114], "600 K": [-132, 503, 349, 174], "900 K": [-205, -27, 379, 210]}, "third": {"300 K": [601, 406, 228, 104], "600 K": [-143, 489, 336, 170], "900 K": [-216, -44, 374, 211]}}, "conductivity_over_relaxation_time_1e18_per_ohm_m_s": {"300 K": [0.026, 0.25, 2.1, 14], "600 K": [0.051, 0.17, 1.6, 13], "900 K": [0.58, 0.35, 1.3, 12]}, "conductivity_over_relaxation_time_by_axis_1e18_per_ohm_m_s": {"best conducting": {"300 K": [0.056, 0.54, 4.3, 23], "600 K": [0.068, 0.31, 2.9, 21], "900 K": [0.64, 0.46, 2.2, 18]}, "second": {"300 K": [0.011, 0.11, 1.1, 11], "600 K": [0.043, 0.11, 1.0, 10], "900 K": [0.56, 0.31, 0.99, 9.4]}, "third": {"300 K": [0.01, 0.1, 1.0, 9.4], "600 K": [0.041, 0.1, 0.96, 9.0], "900 K": [0.54, 0.29, 0.9, 8.3]}}, "undoped_seebeck_coefficient_microvolt_per_K": {"300 K": -565, "600 K": -291, "900 K": -200}, "undoped_seebeck_coefficient_with_scattering_by_density_of_states_microvolt_per_K": {"300 K": -663, "600 K": -301, "900 K": -186}, "undoped_seebeck_coefficient_by_axis_microvolt_per_K": {"best conducting": {"300 K": -435, "600 K": -248, "900 K": -174}, "second": {"300 K": -649, "600 K": -312, "900 K": -209}, "third": {"300 K": -651, "600 K": -322, "900 K": -220}}, "undoped_conductivity_over_relaxation_time_1e18_per_ohm_m_s": {"300 K": 0.00053, "600 K": 0.095, "900 K": 0.65}, "undoped_conductivity_over_relaxation_time_by_axis_1e18_per_ohm_m_s": {"best conducting": {"300 K": 0.00064, "600 K": 0.11, "900 K": 0.71}, "second": {"300 K": 0.00049, "600 K": 0.09, "900 K": 0.63}, "third": {"300 K": 0.00048, "600 K": 0.088, "900 K": 0.61}}, "undoped_carriers_of_each_sign_per_cm3": {"300 K": 1800000000000000.0, "600 K": 3.9e+17, "900 K": 3.2e+18}, "fermi_level_below_the_valence_band_top_eV": {"300 K": [-0.1, -0.04, 0.03, 0.14], "600 K": [-0.27, -0.16, -0.04, 0.12], "900 K": [-0.39, -0.3, -0.13, 0.07]}, "conductivity_mass_in_electron_masses": {"300 K": [1.1, 1.1, 1.3, 2.0], "600 K": [1.7, 1.7, 1.8, 2.1], "900 K": [2.1, 2.1, 2.1, 2.4]}, "seebeck_mass_in_electron_masses": {"300 K": [1.5, 1.5, 1.7, 3.3], "600 K": [2.4, 2.4, 2.5, 3.2], "900 K": [2.8, 2.8, 2.8, 3.0]}, "highest_power_factor_over_relaxation_time_1e10_W_per_m_K2_s": {"300 K": 12, "600 K": 32, "900 K": 44}, "doping_at_that_power_factor_per_cm3": {"300 K": 1e+21, "600 K": 1e+21, "900 K": 1e+21}, "seebeck_coefficient_at_that_power_factor_microvolt_per_K": {"300 K": 93, "600 K": 154, "900 K": 193}, "with_a_coefficient_of_at_least_100_microvolt_per_K": {"highest_power_factor_over_relaxation_time_1e10_W_per_m_K2_s": {"300 K": 11}, "doping_at_that_power_factor_per_cm3": {"300 K": 8e+20}, "seebeck_coefficient_at_that_power_factor_microvolt_per_K": {"300 K": 100}}, "gap_of_these_bands_eV": 0.42}, "structure": {"cell": {"a": 6.493, "b": 11.371, "c": 6.449, "beta": 108.76}, "sites": [["Cd", "4a", 0, 0.0804, 0], ["Cd", "4a", 0.0561, 0.2263, 0.5059], ["Cd", "4a", 0.0568, 0.3956, 0.0427], ["O", "4a", 0.4116, 0.2587, 0.6427], ["O", "4a", 0.4101, 0.4185, 0.1387], ["S", "4a", 0.4112, 0.0903, 0.1324]], "relaxed_in": "r²SCAN", "starting_structure": "a calculated one from the Alexandria database"}, "ground_state": {"method": "r²SCAN", "program": "dft", "energy_above_hull_meV_per_atom": 88, "magnetic_order": "none"}, "notes_on_the_results": {"notes": ["The undoped crystal's own electrons and holes change the coefficient by 10 μV/K or more up to 10¹⁹ per cm³ at 600 K and up to 10²⁰ at 900 K, and the second set's often at heavier doping and lower temperature too. Those values, of which some even have their sign reversed, hang on the gap, and on giving electrons and holes the same relaxation time. r²SCAN usually makes a gap too narrow. HSE06 gives these bands a gap of 1.14 eV.", "The bands have a gap of 0.42 eV, against a gap of 0.42 eV without spin–orbit coupling.", "Within 0.3 eV of their top, the valence bands have maxima at Γ (one valley), at Γ (one valley, 0.11 eV lower) and at Γ (one valley, 0.14 eV lower).", "The highest power factor is sought among the dopings of 10¹⁷ to 10²¹ per cm³ that give the coefficient the carriers' own sign, and leave the Fermi level within 0.5 eV of the gap. At 300, 600 and 900 K it is still rising at one of those limits. At 300 K its coefficient is under 100 μV/K in size, so the carriers' own conduction of heat would leave a poor thermoelectric."]}, "run_times": {"this_property": ["r²SCAN+SOC single point with band energies, 4 runs (12 atoms, 100 k-points): from 31 s (bands at 36 k-points) to 62 s (bands at 112 k-points) on 16 vCPUs (AMD EPYC), summing to 2.7 min.", "BoltzTraP2, band interpolation and Boltzmann transport (12 atoms, 16 bands, 220 irreducible k-points): 20 s on 4 vCPUs (Intel Xeon).", "BoltzTraP2, band interpolation and search for valleys (12 atoms, 16 bands, 220 irreducible k-points): 15 s on 4 vCPUs (Intel Xeon).", "Together these used 46 vCPU-minutes."]}}